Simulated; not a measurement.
{"formula": "CuHg(SeO3)2", "space_group": "P2_1/c", "property": "relaxed structure and ground state", "method": {"name": "PBE", "program": "VASP 6.6.1", "in_general": "The crystal is relaxed with density functional theory in VASP, a plane-wave PAW code, using PBE, a GGA functional, with spin. DFT starts from a learned potential's guess (PET-MAD or PET-OMat) where that lies near the starting structure, and from the starting structure too where the guess goes far. A few collinear magnetic orders are tried wherever a moment survives, and the relaxation keeps the starting symmetry unless such an order lowers it. All this is at 0 K, for perfectly ordered crystals, without zero-point energy, spin–orbit coupling, a Hubbard U or long-range dispersion forces. VASP gives the energies, forces and stresses, and our own optimiser moves the atoms and the cell, with the stress corrected for the finite cutoff."}, "values": {"volume_Å3_per_atom": 17.92, "density_g_per_cm3": 4.8, "formation_energy_eV_per_atom": -0.648, "band_gap_eV": 0.98, "least_direct_gap_eV": 0.98, "magnetic_order": "antiferromagnetic", "net_spin_moment_μB_per_formula_unit": 0.0, "largest_atomic_spin_moment_μB": 0.58}, "structure": {"cell": {"a": 7.533, "b": 11.966, "c": 8.042, "beta": 98.61}, "sites": [["Cu", "4e", 0.1912, 0.1066, 0.4744], ["Hg", "4e", 0.2607, 0.0901, 0.0041], ["Se", "4e", 0.0525, 0.708, 0.7519], ["Se", "4e", 0.4344, 0.5794, 0.1704], ["O", "4e", 0.0284, 0.6482, 0.9416], ["O", "4e", 0.0073, 0.5995, 0.6047], ["O", "4e", 0.144, 0.2141, 0.288], ["O", "4e", 0.3067, 0.0393, 0.684], ["O", "4e", 0.3557, 0.0251, 0.3482], ["O", "4e", 0.4719, 0.6118, 0.3863]], "relaxed_in": "PBE", "starting_structure": "a measured one from the Crystallography Open Database", "before_relaxation": {"space_group": "P2_1/c", "cell": {"a": 7.583, "b": 10.367, "c": 7.413, "beta": 95.01}, "sites": [["Cu", "4e", 0.1831, 0.082, 0.4806], ["Hg", "4e", 0.2398, 0.055, 0.0091], ["Se", "4e", 0.0682, 0.7185, 0.7444], ["Se", "4e", 0.4515, 0.6086, 0.1905], ["O", "4e", 0.0391, 0.6163, 0.9184], ["O", "4e", 0.0493, 0.6152, 0.5646], ["O", "4e", 0.1355, 0.2121, 0.2869], ["O", "4e", 0.293, 0.0078, 0.7077], ["O", "4e", 0.3685, 0.0153, 0.3411], ["O", "4e", 0.4971, 0.6423, 0.4134]]}}, "measured": ["Measured at an unlisted temperature: a = 7.583 Å, b = 10.367 Å, c = 7.413 Å and β = 95.01° (Cao et al., Dalton Transactions, 2015; COD 7035128). The relaxed volume is 23.5% larger. In the measured cell, the relaxed fractional coordinates put the farthest atom 0.48 Å from its measured place. One Se atom's 3 nearest O in the measured crystal lie at a mean of 1.71 Å, and in the relaxed one the same atoms lie at a mean of 1.74 Å. Either the calculation or the measurement may be at fault, since published coordinates are often much less sure than the cell."], "notes_on_the_results": {"notes": ["Relaxed CuHg(SeO₃)₂: space group P2_1/c, 40 atoms in the primitive cell, 17.92 Å³ per atom, 4.80 g/cm³", "Neighbours: Cu has 4 O (1 at 1.94, 1 at 1.95 and 2 at 1.97 Å) [CuO₄, with angles of 89 to 160°]. Hg has 4 O (2 at 2.08 to 2.09 and 2 at 2.72 to 2.86 Å, the nearest two 170° apart) [HgO₄, with angles of 63 to 170°; 2 more O at 2.96 to 2.97 Å]. Se1 and Se2 have 3 O at 1.72 to 1.76 Å [SeO₃ trigonal pyramid]. O1 and O3 have 1 Se at 1.72 to 1.74 Å and 1 Cu at 1.94 to 1.97 Å (Se–O–Cu 123 to 129°). O2 and O6 have 1 Se at 1.76 Å and 1 Hg at 2.08 to 2.09 Å (Se–O–Hg 113 to 114°). O4 and O5 have 1 Se at 1.73 to 1.74 Å, 1 Cu at 1.95 to 1.97 Å (Se–O–Cu 118 to 121°) and 1 Hg at 2.72 to 2.86 Å. The shortest Cu–Hg distance is 3.67 Å and Cu–Cu 3.92 Å.", "The strongest bonds, judged by their lengths, form layers, and the shortest contact between those is O–O at 2.91 Å.", "DFT ends in this structure from a learned potential's guess, which lay near the starting structure.", "Formation energy: −0.648 eV per atom, from fcc Cu (space group Fm-3m), simple cubic Hg (space group Pm-3m, not its usual form), trigonal Se (space group P3_121) and O₂ molecules.", "Magnetism: antiferromagnetic, with no net moment. Spins are opposed in all of the Cu–Cu pairs at 3.92 Å and in all at 5.27 Å. The spins form alternating (100) layers, 2.9 to 4.6 Å apart. The moments within atomic spheres, whose radii are about 0.4 of each atom's shortest bond and so grow with it, are Cu ±0.58, O1 ±0.09, O3 ±0.07, O4 ±0.06, O5 ±0.07 μB.", "This is the lowest state found from 16 collinear starts. On the structure relaxed from parallel spins, rougher runs with fewer k-points give the states these energies in meV per Cu, by the share of Cu–Cu pairs that are opposed: all at 3.92 Å, all at 5.26 Å and half at 5.29 Å, −8.4; none at 3.92 Å, all at 5.26 Å and none at 5.29 Å, −6.6; none at 3.92 Å, all at 5.26 Å and half at 5.29 Å, −6.5; this order (all at 3.92 Å, all at 5.26 Å and none at 5.29 Å), −6.1; parallel, 0. With each relaxed and with the full k-points, this state lies 6.5 meV per Cu below parallel spins. The order that is lowest in the list ends 1.6 meV per Cu above this one. The list leaves out further states, from −3.6 up.", "Band gap (PBE): 0.98 eV, direct, at the zone-boundary point k = (0.5, 0.5, 0). The valence bands are as high at the zone-boundary point k = (0.5, 0, 0), to within 0.01 eV. The conduction bands are as low at the zone-boundary point k = (0, 0.5, 0), to within 0.01 eV. Here k is in the reciprocal axes of the conventional cell."]}, "run_times": {"this_calculation": ["The learned potential PET-MAD, first guess at the structure, which DFT may not use (40 atoms): 31 s on 4 vCPUs (AMD EPYC).", "VASP, PBE single point, 22 runs: from 2.5 min (40 atoms, 12 k-points, light settings) to 71 min (80 atoms, 16 k-points, spin-polarised) on 32 vCPUs, summing to 5.8 h.", "The learned potential PET-OMat, finite-difference Hessian to precondition DFT's relaxation, 10 runs: from 11 s (40 atoms) to 28 s (80 atoms) on 4 vCPUs, summing to 2.6 min.", "VASP, PBE relaxation, unconverged, 2 runs (40 atoms, spin-polarised, 26 steps): 3.5 h (3×3×3 k-mesh) and 4.0 h (24 k-points) on 32 vCPUs (AMD EPYC).", "VASP, PBE relaxation, 9 runs (spin-polarised): from 17 min (40 atoms, 16 k-points, 3 steps) to 8.7 h (80 atoms, 16 k-points, 4 steps) on 32 vCPUs, summing to 15 h.", "VASP, PBE single point with band energies (40 atoms, 32 k-points, bands at 139 k-points, spin-polarised): 65 min on 32 vCPUs (AMD EPYC).", "Together these used 942 vCPU-hours."]}}